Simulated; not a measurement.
{"formula": "AgCdO2", "space_group": "C2/m", "property": "spin–orbit splittings at the band edges", "method": {"name": "r²SCAN with spin–orbit coupling", "program": "dft", "known_error": "In our tests on 11 semiconductors with no atom heavier than tellurium, r²SCAN's split-off energies were typically 5% under the measured ones (in Carrier and Wei, arXiv:cond-mat/0403409), while its gaps are usually too narrow, and its spin splittings have had only one test against measurement (Sakano et al., arXiv:1205.3005)."}, "notes": ["The bands, and so the gap, were made self-consistent with spin–orbit coupling, with no atom moved.", "The crystal has an inversion, which with time reversal keeps every level twofold, so no band's spins are split.", "Coordinates of k are in the reciprocal axes of the conventional cell.", "The remaining notes are on the crystal's structure and ground state.", "The gap of an oxide of Zn, Cd, In or tetravalent Sn in r²SCAN is often half the real one."], "caution": "The crystal's structure or ground state is in some doubt; see the notes after the results.", "structure": {"cell": {"a": 6.722, "b": 9.166, "c": 3.38, "beta": 92.21}, "sites": [["Ag", "2a", 0, 0, 0], ["Ag", "2b", 0, 0.5, 0], ["Cd", "4f", 0.25, 0.25, 0.5], ["O", "4g", 0, 0.2266, 0], ["O", "4i", 0.2499, 0, 0.3726]], "relaxed_in": "r²SCAN", "starting_structure": "a calculated one from the Materials Project"}, "values": {"r²SCAN_gap_without_the_coupling_eV": 0.08, "r²SCAN_gap_with_the_coupling_eV": 0.08, "valence_top_at": "near k = (0, 0.92, 0.5)", "conduction_bottom_at": "zone-boundary point k = (0.5, 0.5, −0.5)", "valence_spin_splitting_meV": 0, "valence_spin_splitting_coefficient_α_eV_Å": 0, "conduction_spin_splitting_meV": 0, "conduction_spin_splitting_coefficient_α_eV_Å": 0}, "ground_state": {"method": "r²SCAN", "program": "dft", "energy_above_hull_meV_per_atom": 6, "magnetic_order": "none"}, "notes_on_the_results": {"notes": ["Without the coupling, neither edge is a threefold level that lies clear of the other bands, so no split-off energy is given.", "The remaining notes are on the crystal's structure and ground state.", "Only estimates put some other structures of this formula higher, so one may still be lower. They rest partly on a stored DFT result in the DFT code's r²SCAN, and partly on a structure that a learned potential relaxed, and DFT didn't."]}, "run_times": {"this_property": ["r²SCAN+SOC single point with band energies (8 atoms, 250 k-points, with a search for the band edges over many further k-points): 13 s on 16 vCPUs (Intel Xeon)."]}}